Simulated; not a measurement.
{"material": "amorphous SiO₂/largely crystalline HfO₂ with an oxide layer of 75% Pm and 25% Mg", "family": "dipole layers between amorphous silica and largely crystalline hafnia", "design": {"dopant": "Pm", "codopant": "Mg", "share": 25}, "added_cations_1e14_per_cm2": {"Mg": 1.81, "Pm": 5.44}, "method": "Learned potentials made this structure. NEP89 quenched the two films, and PET-MAD relaxed them, and then, with every mass set to 25 u, melted the middle of the stack at 5000 K, held it at 3200 K for 4.5 ps, cooled it to 1400 K in 9 ps and then to 100 K, and relaxed it. r²SCAN in our DFT code at 500 eV (PAW, Γ point, dipole correction) then relaxed it for up to 12 steps, towards 0.12 eV/Å. Atoms tagged 0 stayed where the potentials put them, and those tagged 2 moved as one body. The undoped stacks' and crystalline oxides' values were calculated beforehand in our DFT code, with the same PAW files. A threshold shift is the vacuum step of a blank, which is the same stack with a layer of HfO₂, less this stack's. The learned potential is poor for open 4f shells, so it melted La in place of Pm, and only the DFT relaxation tells the two apart. There Pm is trivalent, with its 4f electrons held in the core, so their levels are left out of the gap.", "check_against_measurements": "This method missed its check: for six elements, differences between mean shifts were 0.32 V off, where 0.25 was allowed and predicting no change gives 0.44. That supports a large change's direction, and not its size. The other quantities are unchecked. No measured shift was compared for Pm.", "limits": "There is no silicon channel, gate metal or fixed charge, and the layer was put at the interface by hand. The potentials have no explicit long-range electrostatics. PET-MAD's energies favour large dipoles more than r²SCAN's do, so it probably exaggerates differences between layers. The slab's free faces can set its gap. The melt's height is fixed by an assumed volume for each oxide, which the added thickness mostly repeats.", "note": "This is one small glass. Its step scatters from glass to glass by 0.6 to 1.2 V, depending on the layer, so only the mean of many is a prediction. A state's shares are as our DFT code divides it among the atoms, and another division would give other shares.", "caution": "Some of these results are doubtful; see the notes after them.", "zero_of_the_shifts": "The blank only adds HfO₂ to HfO₂, which should shift nothing, yet its vacuum step lies 0.26 ± 0.05 V from that of the stack with no layer, for an unknown cause. So the zero of these shifts is unsure by about that much, and those from the blank were mostly more negative than the measured ones.", "threshold_shift_of_all_cells_V": {"mean": -0.619, "standard_error": 0.078, "cells": 128, "mean_from_the_stack_with_no_layer": -0.355}, "r2SCAN": {"vacuum_step_hafnia_less_silica_eV": -0.464, "slab_gap_eV": 4.474, "highest_filled_state_shares": {"Si": 0.0, "O": 0.96, "Hf": 0.04, "Mg": 0.0, "Pm": 0.0}, "lowest_empty_state_shares": {"Si": 0.11, "O": 0.6, "Hf": 0.08, "Mg": 0.01, "Pm": 0.2}, "threshold_shift_V": -0.909, "largest_force_left_eV_per_angstrom": 0.074, "dopants": {"Mg": {"effective_coordination_number": 3.87, "oxygen_bond_angstrom": 1.978, "share_of_its_oxygens_on_Si": 0.38, "share_of_its_oxygens_on_Hf": 0.75}, "Pm": {"effective_coordination_number": 5.53, "oxygen_bond_angstrom": 2.399, "share_of_its_oxygens_on_Si": 0.67, "share_of_its_oxygens_on_Hf": 0.42}}, "Si_O_Si_bridges": 39, "oxygens_on_one_Si": 18, "O_O_bonds": 0}, "structure_from_the_learned_potentials": {"cell_angstrom": [10.5, 10.5, 29.0], "elements": "Si Si Si O Si O Si O O O O Si Si Si Si O O Si O Si Si O O Si O Si O O Si O O Si O Si O Si Si O Si Si Si O O O O O O O O Si O O O O Si O O O O O O O O O O O O O O O O O O Hf Hf O O O O O O O O O Hf O O O O O O O O Hf O O O Hf O Hf O O Hf O Hf Hf Hf O O O Hf O O Hf Hf O O Hf O O Hf Hf O O O Hf Hf O O Hf Hf O Hf O O O O Hf Hf O O Hf O O O Mg Pm O O Mg O O Pm Pm O Pm O Pm O Pm O O O", "tags": "1011110001110111010111011010011010000100011100000101010010010000010101112111121121112221222121112212112211222222221122221121211112112121121212211111111111111111111", "positions_angstrom": [[4.123, 8.36, 14.786], [4.583, 10.281, 6.183], [4.562, 5.965, 10.546], [10.11, 9.125, 10.356], [8.917, 5.259, 11.164], [5.431, 1.871, 11.504], [7.96, 3.932, 8.569], [3.571, 0.845, 5.426], [2.392, 4.998, 7.688], [2.768, 3.704, 13.999], [5.709, 6.799, 9.744], [8.784, 8.524, 14.202], [2.43, 1.911, 5.942], [2.28, 1.467, 11.226], [4.647, 2.888, 10.575], [3.083, 0.7, 9.999], [4.439, 0.126, 7.786], [2.15, 2.171, 14.216], [9.932, 1.533, 7.442], [8.322, 0.009, 16.656], [9.841, 0.19, 10.951], [4.28, 6.408, 12.049], [4.771, 2.489, 8.964], [1.104, 7.888, 14.775], [5.087, 4.438, 10.624], [3.667, 1.329, 8.588], [3.122, 6.126, 9.803], [2.744, 3.464, 5.514], [8.448, 7.494, 6.74], [7.785, 8.675, 12.933], [1.463, 6.312, 14.475], [3.612, 7.319, 6.47], [4.366, 6.752, 14.786], [7.721, 10.218, 6.002], [0.664, 5.128, 5.822], [2.115, 6.365, 8.519], [6.062, 6.389, 8.209], [9.031, 0.544, 12.293], [2.249, 4.91, 6.063], [8.604, 1.15, 8.295], [9.87, 1.815, 5.838], [2.958, 2.985, 10.986], [8.963, 6.72, 10.426], [8.363, 4.092, 10.132], [9.361, 3.34, 5.5], [0.924, 1.578, 5.373], [7.606, 2.42, 8.11], [9.434, 7.773, 8.018], [8.337, 8.736, 5.7], [9.943, 7.687, 9.559], [4.711, 6.505, 7.349], [0.739, 1.066, 10.94], [7.852, 10.403, 7.614], [7.046, 10.111, 17.613], [9.651, 4.77, 6.244], [9.295, 4.494, 7.817], [0.809, 6.786, 9.393], [6.132, 10.405, 5.657], [3.072, 6.178, 5.414], [10.364, 8.365, 13.774], [4.128, 8.732, 5.884], [7.008, 7.414, 7.434], [8.808, 6.131, 5.91], [6.715, 4.896, 8.198], [2.352, 7.602, 7.48], [10.365, 4.782, 11.78], [8.712, 0.802, 5.258], [5.108, 9.047, 13.694], [2.51, 1.845, 7.569], [8.897, 0.862, 9.812], [1.853, 3.902, 17.628], [2.474, 1.28, 12.841], [8.584, 1.614, 23.668], [3.084, 6.852, 19.619], [8.394, 10.308, 19.62], [0.563, 2.373, 14.53], [4.365, 1.673, 20.11], [8.554, 3.365, 21.714], [1.912, 1.724, 19.384], [1.903, 5.091, 19.986], [0.9, 8.6, 23.742], [1.944, 8.61, 19.806], [6.99, 3.32, 18.051], [4.42, 3.41, 18.186], [4.709, 5.103, 22.198], [8.588, 8.607, 23.678], [8.551, 10.354, 21.722], [9.573, 6.645, 17.984], [5.828, 3.356, 21.902], [3.338, 1.607, 23.68], [8.557, 6.865, 21.712], [7.158, 1.443, 19.708], [0.584, 6.859, 21.912], [3.005, 3.388, 19.614], [4.478, 5.151, 20.058], [9.697, 5.134, 20.132], [3.34, 8.598, 23.668], [7.298, 6.856, 23.294], [1.758, 10.178, 17.839], [9.964, 5.111, 22.199], [7.136, 2.282, 14.047], [4.493, 8.474, 19.938], [7.293, 3.36, 23.294], [3.305, 6.836, 21.72], [8.279, 6.871, 19.583], [2.906, 10.441, 19.572], [9.964, 8.606, 22.211], [3.299, 10.36, 21.723], [3.3, 3.347, 21.714], [3.338, 5.094, 23.674], [9.965, 1.608, 22.206], [0.898, 1.609, 23.736], [0.895, 5.109, 23.732], [7.296, 10.358, 23.302], [5.587, 8.502, 18.188], [1.704, 6.774, 18.051], [0.576, 3.358, 21.916], [2.049, 10.354, 23.311], [6.149, 8.604, 23.726], [0.578, 10.356, 21.928], [8.446, 3.251, 19.591], [5.763, 5.084, 18.377], [6.143, 5.107, 23.723], [4.476, 10.444, 18.269], [8.585, 5.115, 23.665], [0.478, 5.153, 18.538], [5.613, 1.69, 18.448], [9.516, 10.11, 17.765], [7.231, 5.108, 19.779], [2.048, 6.85, 23.305], [0.586, 8.549, 18.186], [0.508, 8.247, 16.207], [4.708, 1.608, 22.204], [9.728, 8.596, 19.943], [6.146, 1.613, 23.727], [9.623, 1.529, 20.045], [7.143, 8.62, 19.67], [4.716, 8.602, 22.201], [6.949, 3.05, 15.911], [5.824, 10.357, 21.918], [8.499, 1.594, 16.474], [2.048, 3.354, 23.303], [5.83, 6.853, 21.903], [4.399, 6.699, 18.002], [2.526, 8.691, 14.521], [8.364, 6.07, 16.436], [9.17, 3.2, 13.5], [9.767, 3.554, 18.117], [6.941, 6.817, 17.846], [4.01, 0.318, 16.324], [8.177, 7.233, 14.964], [8.465, 4.327, 15.448], [6.38, 6.792, 13.357], [6.626, 0.371, 12.862], [7.899, 5.236, 12.408], [2.052, 5.328, 12.45], [5.701, 4.68, 16.224], [3.349, 5.026, 16.006], [8.469, 9.817, 15.203], [0.632, 1.779, 17.221], [2.697, 1.482, 15.567], [5.54, 1.608, 16.407], [4.588, 8.937, 16.255]]}, "structure_after_r2SCAN": {"cell_angstrom": [10.5, 10.5, 29.0], "elements": "Si Si Si O Si O Si O O O O Si Si Si Si O O Si O Si Si O O Si O Si O O Si O O Si O Si O Si Si O Si Si Si O O O O O O O O Si O O O O Si O O O O O O O O O O O O O O O O O O Hf Hf O O O O O O O O O Hf O O O O O O O O Hf O O O Hf O Hf O O Hf O Hf Hf Hf O O O Hf O O Hf Hf O O Hf O O Hf Hf O O O Hf Hf O O Hf Hf O Hf O O O O Hf Hf O O Hf O O O Mg Pm O O Mg O O Pm Pm O Pm O Pm O Pm O O O", "tags": "1011110001110111010111011010011010000100011100000101010010010000010101112111121121112221222121112212112211222222221122221121211112112121121212211111111111111111111", "positions_angstrom": [[4.254, 8.279, 14.519], [4.583, 10.281, 6.183], [4.565, 5.909, 10.523], [10.13, 9.11, 10.322], [8.974, 5.201, 11.148], [5.452, 1.774, 11.457], [7.96, 3.932, 8.569], [3.571, 0.845, 5.426], [2.392, 4.998, 7.688], [2.849, 3.639, 13.9], [5.707, 6.781, 9.75], [8.887, 8.416, 13.885], [2.43, 1.911, 5.942], [2.303, 1.424, 11.185], [4.687, 2.842, 10.579], [3.092, 0.655, 9.968], [4.439, 0.126, 7.786], [2.182, 2.137, 14.116], [9.932, 1.533, 7.442], [8.432, -0.119, 16.346], [9.875, 0.168, 10.915], [4.266, 6.329, 12.02], [4.771, 2.489, 8.964], [1.231, 7.811, 14.468], [5.126, 4.393, 10.619], [3.667, 1.329, 8.588], [3.124, 6.068, 9.788], [2.744, 3.464, 5.514], [8.448, 7.494, 6.74], [7.874, 8.589, 12.625], [1.644, 6.237, 14.232], [3.612, 7.319, 6.47], [4.579, 6.692, 14.579], [7.721, 10.218, 6.002], [0.664, 5.128, 5.822], [2.115, 6.365, 8.519], [6.062, 6.389, 8.209], [9.091, 0.534, 12.262], [2.249, 4.91, 6.063], [8.604, 1.15, 8.295], [9.87, 1.815, 5.838], [2.983, 2.95, 10.963], [9.001, 6.662, 10.407], [8.394, 4.045, 10.119], [9.361, 3.34, 5.5], [0.924, 1.578, 5.373], [7.606, 2.42, 8.11], [9.434, 7.773, 8.018], [8.337, 8.736, 5.7], [9.95, 7.668, 9.555], [4.711, 6.505, 7.349], [0.759, 1.056, 10.884], [7.852, 10.403, 7.614], [7.158, 9.933, 17.282], [9.651, 4.77, 6.244], [9.295, 4.494, 7.817], [0.823, 6.787, 9.388], [6.132, 10.405, 5.657], [3.072, 6.178, 5.414], [10.476, 8.245, 13.462], [4.128, 8.732, 5.884], [7.008, 7.414, 7.434], [8.808, 6.131, 5.91], [6.715, 4.896, 8.198], [2.352, 7.602, 7.48], [10.418, 4.684, 11.742], [8.712, 0.802, 5.258], [5.251, 8.987, 13.443], [2.51, 1.845, 7.569], [8.904, 0.84, 9.802], [1.969, 3.765, 17.283], [2.513, 1.204, 12.777], [8.645, 1.428, 23.338], [3.16, 6.682, 19.291], [8.483, 10.131, 19.292], [0.597, 2.354, 14.375], [4.42, 1.497, 19.796], [8.615, 3.178, 21.384], [1.984, 1.574, 19.04], [1.969, 4.93, 19.658], [0.96, 8.414, 23.411], [2.03, 8.432, 19.478], [7.08, 3.151, 17.758], [4.519, 3.233, 17.899], [4.77, 4.916, 21.868], [8.649, 8.42, 23.347], [8.612, 10.167, 21.392], [9.665, 6.476, 17.644], [5.889, 3.169, 21.571], [3.399, 1.42, 23.35], [8.618, 6.678, 21.382], [7.246, 1.257, 19.394], [0.645, 6.672, 21.582], [3.077, 3.228, 19.284], [4.547, 4.984, 19.734], [9.781, 4.965, 19.792], [3.401, 8.411, 23.338], [7.359, 6.669, 22.964], [1.846, 10.031, 17.532], [10.025, 4.924, 21.869], [7.213, 2.155, 13.79], [4.58, 8.276, 19.615], [7.354, 3.174, 22.964], [3.366, 6.65, 21.39], [8.37, 6.696, 19.252], [2.979, 10.283, 19.257], [10.025, 8.419, 21.881], [3.36, 10.173, 21.393], [3.36, 3.16, 21.384], [3.399, 4.907, 23.344], [10.026, 1.422, 21.876], [0.958, 1.422, 23.406], [0.956, 4.922, 23.402], [7.357, 10.171, 22.972], [5.681, 8.337, 17.876], [1.806, 6.605, 17.692], [0.637, 3.172, 21.585], [2.11, 10.167, 22.981], [6.21, 8.417, 23.396], [0.638, 10.169, 21.598], [8.548, 3.07, 19.263], [5.844, 4.909, 18.081], [6.204, 4.92, 23.393], [4.572, 10.276, 18.0], [8.646, 4.928, 23.335], [0.57, 4.981, 18.195], [5.695, 1.522, 18.162], [9.634, 9.978, 17.439], [7.32, 4.941, 19.461], [2.109, 6.663, 22.975], [0.686, 8.398, 17.865], [0.607, 8.145, 15.888], [4.768, 1.421, 21.874], [9.81, 8.414, 19.61], [6.206, 1.426, 23.397], [9.711, 1.34, 19.721], [7.228, 8.449, 19.347], [4.777, 8.415, 21.871], [6.985, 2.909, 15.637], [5.884, 10.17, 21.587], [8.592, 1.465, 16.182], [2.109, 3.168, 22.973], [5.891, 6.666, 21.573], [4.47, 6.513, 17.661], [2.659, 8.613, 14.227], [8.427, 5.964, 16.115], [9.216, 3.11, 13.36], [9.899, 3.348, 17.824], [7.021, 6.648, 17.527], [4.038, 0.201, 16.086], [8.249, 7.133, 14.642], [8.513, 4.195, 15.217], [6.457, 6.789, 13.124], [6.75, 0.268, 12.69], [7.941, 5.166, 12.374], [2.133, 5.143, 12.328], [5.712, 4.505, 15.942], [3.445, 5.039, 15.788], [8.572, 9.702, 14.884], [0.735, 1.632, 16.965], [2.686, 1.398, 15.45], [5.61, 1.433, 16.122], [4.668, 8.844, 15.992]]}, "notes_on_the_results": {"known_limit": "Where our DFT code holds a lanthanide's 4f shell in the core, it uses pslibrary's PAW files with an added f projector. That projector was set by agreement with VASP, so a repeat in VASP isn't wholly independent. "}, "run_times": ["melt and quench of 2 cells with the learned potential PET-MAD, 64 runs (163 atoms): 2,687 to 6,973 s each on 4 vCPUs (AMD EPYC, Intel Xeon).", "r²SCAN relaxation in our DFT code, 128 runs (163 atoms): 160 to 1,145 s each on 16 vCPUs (AMD EPYC, Intel Xeon).", "HSE06 single point in our DFT code, 4 runs (163 atoms): 549 to 961 s each on 16 vCPUs (AMD EPYC, Intel Xeon)."]}